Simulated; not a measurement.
{"formula": "RbCaSb", "space_group": "P4/nmm", "property": "effective masses", "method": {"name": "r²SCAN+rVV10 without spin–orbit coupling or phonons, as the bare bands' conductivity masses, averaged over each edge's carriers at 300 K", "program": "The DFT code and BoltzTraP2 26.3.1", "known_error": "We have no test on bands as narrow as its holes', whose masses depend strongly on the functional, and whose real carriers often hop as small polarons, while in our tests the electrons' masses of 12 semiconductors were 8% off HSE06's."}, "notes": ["A carrier's mass is the harmonic mean over directions.", "The distance to the next band is the least at one k-point, among the states within 0.1 eV of the edge.", "Spin–orbit coupling on its heavy atoms can change the masses markedly.", "Coordinates of k are in the reciprocal axes of the conventional cell.", "The remaining notes are on the crystal's structure and ground state.", "The gap in r²SCAN+rVV10 is typically 20 to 30% too narrow, by our tests."], "caution": "Some of these results are doubtful; see the notes after them.", "values": {"electron_mass_mₑ": 0.68, "electron_masses_by_direction_mₑ": {"in the ab plane": 0.92, "along c": 0.44}, "electron_density_of_states_mass_mₑ": 1.6, "effective_density_of_conduction_states_at_300_K_per_cm3": 5.1e+19, "conduction_bottom_at": "M", "distance_to_the_next_conduction_band_eV": 0.0, "hole_mass_mₑ": 3.2, "hole_masses_by_direction_mₑ": {"in the ab plane": 2.2, "along c": 31}, "hole_density_of_states_mass_mₑ": 12, "effective_density_of_valence_states_at_300_K_per_cm3": 1e+21, "valence_top_at": "near k = (0.26, 0.26, 0.5)", "distance_to_the_next_valence_band_eV": 0.04}, "structure": {"origin_choice": 2, "cell": {"a": 5.354, "c": 8.433}, "sites": [["Rb", "2c", 0.25, 0.25, 0.365], ["Ca", "2a", 0.75, 0.25, 0], ["Sb", "2c", 0.25, 0.25, 0.803]], "relaxed_in": "r²SCAN+rVV10", "starting_structure": "a calculated one from the Materials Project"}, "ground_state": {"method": "r²SCAN+rVV10", "program": "dft", "energy_above_hull_meV_per_atom": 0, "magnetic_order": "none"}, "notes_on_the_results": {"notes": ["Two bands meet at the conduction bottom.", "HSE06 puts the conduction bottom at Γ, so the electrons' masses may differ from these."]}, "run_times": {"this_property": ["r²SCAN+rVV10 single point with band energies, 2 runs (6 atoms, 36 k-points): 7 s (bands at 1 k-point) and 9 s (bands at 32 k-points) on 4 vCPUs (AMD EPYC).", "r²SCAN+rVV10 single point with band energies, 5 runs (6 atoms, 36 k-points): from 6 s (bands at 179 k-points) to 16 s (bands at 253 k-points) on 16 vCPUs, summing to 47 s.", "BoltzTraP2, band interpolation and Boltzmann transport (6 atoms, 7 bands, 676 irreducible k-points): 14 s on 4 vCPUs (AMD EPYC).", "Together these used 15 vCPU-minutes."]}}